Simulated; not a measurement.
{"formula": "K2PuCl5", "space_group": "Pnma", "property": "electric field gradients and quadrupole couplings", "method": {"name": "r²SCAN+U (U = 1 eV on Pu)", "program": "dft", "known_error": "In our tests on 74 crystals, none a known magnet or with a U, 83 quadrupole couplings lay typically 10% from the measured ones, but small ones can be far off, and in four salts with nearly degenerate d orbitals Fe's Mössbauer splittings were mostly 1.6 to 3 times too large."}, "notes": ["The gradients are for atoms at rest. Vzz is the tensor's principal value of largest size. A coupling is the size of eQVzz/h, for the isotope's tabulated quadrupole moment Q (Stone, IAEA, INDC(NDS)-0833, 2021). A site's number counts its element's sites in the structure's order.", "Spin–orbit coupling is left out, which can move the gradients at and beside Pu. In our tests it moved some heavy elements' by next to nothing, and Bi's in Bi₂Se₃ by over half.", "The gradients are those of the magnetic state, whose order, uneven filling of the orbitals or slight distortion can give a site a gradient or an asymmetry that the structure's symmetry forbids. Where it makes a site's atoms differ, the largest is given. An NQR line leaves out the hyperfine field of that order, which would split it.", "The remaining notes are on the crystal's structure and ground state.", "With spin–orbit coupling a gap in r²SCAN+U is usually too narrow, so it needn't be nearer the real one than the gap without.", "r²SCAN+U can choose the wrong magnetic order, or give one to a crystal that really has none."], "caution": "Some of these results are doubtful; see the notes after them.", "values": {"sites": {"K": {"Vzz_1e21_V_per_m2": 0.85, "asymmetry": 0.96, "isotope": "39K", "quadrupole_coupling_size_MHz": 1.23, "highest_NQR_line_MHz": 0.705}, "Pu": {"Vzz_1e21_V_per_m2": null}, "Cl1": {"Vzz_1e21_V_per_m2": 4.09, "asymmetry": 0.04, "Vzz_axis": "along c (towards a neighbouring Pu)", "isotope": "35Cl", "quadrupole_coupling_size_MHz": 8.08, "highest_NQR_line_MHz": 4.04}, "Cl2": {"Vzz_1e21_V_per_m2": 3.33, "asymmetry": 0.06, "Vzz_axis": "towards a neighbouring Pu", "isotope": "35Cl", "quadrupole_coupling_size_MHz": 6.58, "highest_NQR_line_MHz": 3.29}, "Cl3": {"Vzz_1e21_V_per_m2": 3.64, "asymmetry": 0.85, "Vzz_axis": "towards a neighbouring Pu", "isotope": "35Cl", "quadrupole_coupling_size_MHz": 7.19, "highest_NQR_line_MHz": 4.01}, "Cl4": {"Vzz_1e21_V_per_m2": -3.39, "asymmetry": 0.74, "Vzz_axis": "at 80° to its shortest bond (to Pu)", "isotope": "35Cl", "quadrupole_coupling_size_MHz": 6.69, "highest_NQR_line_MHz": 3.64}}}, "structure": {"cell": {"a": 12.727, "b": 8.798, "c": 7.958}, "sites": [["K", "8d", 0.1705, 0.0049, 0.0523], ["Pu", "4c", 0.0035, 0.25, 0.5698], ["Cl", "4c", 0.0078, 0.25, 0.9233], ["Cl", "4c", 0.1814, 0.25, 0.3731], ["Cl", "4c", 0.2947, 0.25, 0.8368], ["Cl", "8d", 0.0785, 0.5404, 0.6668]], "relaxed_in": "r²SCAN+U (U = 1 eV on Pu)", "starting_structure": "a measured one from the Crystallography Open Database"}, "ground_state": {"method": "r²SCAN+U", "program": "dft", "energy_above_hull_meV_per_atom": 0, "magnetic_order": "ferromagnetic", "kind_of_order_is_decided_in_this_method": false}, "notes_on_the_results": {"notes": ["In 10²¹ V/m², Vzz comes out as −16.1 (asymmetry 0.18) at Pu. That isn't given as a value, since the f shell may be partly filled, and this calculation can't be relied on for which of its orbitals are filled.", "By Löwdin's projections, Cl1's p orbital along the axis of Vzz holds 1.82 electrons, and the two across it 1.90 each on average; Cl3's p orbital along the axis of Vzz holds 1.80 electrons, and the two across it 1.89 each on average; Cl4's p orbital along the axis of Vzz holds 1.87 electrons, and the two across it 1.80 each on average. These counts move charge from anions to cations, so they compare only between sites with like neighbours, and to about 0.03 electron. In our tests an imbalance of under 0.2 electron followed the gradient poorly.", "Where the asymmetry is near 1, Vzz's sign and axis say little.", "The remaining notes are on the crystal's structure and ground state.", "The ground state's moments on plutonium are the spins alone, without the orbital moments that spin–orbit coupling brings. The real moments on plutonium, and their order, may be quite different, or they may vanish.", "The magnetic order is undecided, since the lowest states are too close to rank with confidence.", "The electrons with a U may settle in several states, and this is the lowest that a search found in this cell.", "The ground state's band edges weren't searched for again with spin–orbit coupling, so its gap with that may be too wide."]}, "run_times": {"this_property": ["r²SCAN+U single point with electric field gradients (32 atoms, 64 k-points, spin-polarised): 2.0 min on 16 vCPUs (AMD EPYC).", "r²SCAN+U single point (32 atoms, 64 k-points, spin-polarised): 2.3 min on 16 vCPUs (AMD EPYC).", "Together these used 69 vCPU-minutes."]}}